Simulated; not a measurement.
{"formula": "CsLiMnSe2", "space_group": "I-4m2", "property": "altermagnetism and spin splitting", "method": {"name": "r²SCAN+rVV10", "program": "dft", "known_error": "Its classing of a given order agreed with a second analysis for all 137 antiferromagnets in our tests, so it is as sure as the calculated order and structure."}, "notes": ["In the calculated order, spins are opposed in all of the Mn–Mn pairs at 4.26 Å and in none at 6.03 Å. The real crystal's pattern can be another.", "The remaining notes are on the crystal's structure and ground state.", "Without a U, the gap in r²SCAN+rVV10 of a compound with moments on an open d shell can be several times too narrow.", "r²SCAN+rVV10 can choose the wrong magnetic order, or give one to a crystal that really has none."], "values": {"is_altermagnet": false, "largest_spin_moment_within_a_sphere_μB": 4.2}, "structure": {"cell": {"a": 4.264, "c": 14.447}, "sites": [["Cs", "2a", 0, 0, 0], ["Li", "2c", 0, 0.5, 0.25], ["Mn", "2d", 0, 0.5, 0.75], ["Se", "4e", 0, 0, 0.3465]], "relaxed_in": "r²SCAN+rVV10", "starting_structure": "a calculated one, made by putting other elements into a structure from the Materials Project or the Crystallography Open Database and relaxing it with the learned potential PET-OMat"}, "ground_state": {"method": "r²SCAN+rVV10", "program": "dft", "energy_above_hull_meV_per_atom": 0, "magnetic_order": "antiferromagnetic"}, "notes_on_the_results": {"notes": ["It isn't an altermagnet, since a translation takes one spin's atoms to the other's, which makes the two spins' bands the same at every k-point. None of the orders that were searched is one."]}}